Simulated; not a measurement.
{"series": "Responses to fields and strains: Al0.67Sc0.33N with n Mg on cation sites and n Ti on cation sites, in a cell of 48 formula units, stress-free", "what_changes": "the number n", "about": "These values are gathered from the members' own records, and the series may have further members that aren't given here. A pair of members is compared in the methods that have both. The methods disagree on it if two put it in opposite orders, each by more than any stated margin, and it's otherwise too close to tell if one is within that margin. Signs are counted likewise. A percentage is null where the mean size is within the margin. Agreement between methods doesn't show that they're right.", "quantities": [{"quantity": "the wurtzite phase's static permittivity along c", "methods_and_checks": ["DFT, for one domain at 0 K, from structures that the learned potential PET-MAD proposed. Each functional has its own relaxations. Against measurements, the static permittivity of stress-free cells in r²SCAN+rVV10 had errors of −35 to +15% (9 values) in AlN and its alloys."], "members": [{"member": "n = 0 (Al32Sc16N48)", "r²SCAN+rVV10": 12.93, "r²SCAN": 12.89, "PBEsol": 13.91, "LDA": 13.76, "HSE06": 12.78}, {"member": "n = 1 (Al30Sc16TiMgN48)", "r²SCAN+rVV10": 13.44, "r²SCAN": 13.37, "PBEsol": 14.52, "LDA": 14.43, "HSE06": 13.25}, {"member": "n = 2 (Al28Sc16Ti2Mg2N48)", "r²SCAN+rVV10": 13.83, "r²SCAN": 13.73, "PBEsol": 15.02, "LDA": 15.0, "HSE06": 13.61}, {"member": "n = 4 (Al24Sc16Ti4Mg4N48)", "r²SCAN+rVV10": 15.74, "r²SCAN": 15.38, "PBEsol": 19.44, "HSE06": 15.34}], "agreement": {"margin": 0.05, "all methods": {"on_each_member's_sign": {"agree": 4, "disagree": 0}, "on_each_pair's_order": {"agree": 6, "disagree": 0}}, "r²SCAN against r²SCAN+rVV10": {"on_each_member's_sign": {"agree": 4, "disagree": 0}, "on_each_pair's_order": {"agree": 6, "disagree": 0}, "mean_difference": -0.142, "mean_absolute_difference_as_percent_of_the_mean_size": 1.0, "mean_absolute_difference_in_changes_between_members_as_percent_of_their_mean_size": 11.2}, "PBEsol against r²SCAN+rVV10": {"on_each_member's_sign": {"agree": 4, "disagree": 0}, "on_each_pair's_order": {"agree": 6, "disagree": 0}, "mean_difference": 1.74, "mean_absolute_difference_as_percent_of_the_mean_size": 12.4, "mean_absolute_difference_in_changes_between_members_as_percent_of_their_mean_size": 93.8}, "HSE06 against r²SCAN+rVV10": {"on_each_member's_sign": {"agree": 4, "disagree": 0}, "on_each_pair's_order": {"agree": 6, "disagree": 0}, "mean_difference": -0.24, "mean_absolute_difference_as_percent_of_the_mean_size": 1.7, "mean_absolute_difference_in_changes_between_members_as_percent_of_their_mean_size": 8.8}, "LDA against r²SCAN+rVV10": {"on_each_member's_sign": {"agree": 3, "disagree": 0}, "on_each_pair's_order": {"agree": 3, "disagree": 0}, "mean_difference": 0.997, "mean_absolute_difference_as_percent_of_the_mean_size": 7.4, "mean_absolute_difference_in_changes_between_members_as_percent_of_their_mean_size": 37.8}}}, {"quantity": "the wurtzite phase's e33, in C/m²", "methods_and_checks": ["DFT, for one domain at 0 K, from structures that the learned potential PET-MAD proposed. Each functional has its own relaxations. Against measurements, the constants e of stress-free cells in r²SCAN+rVV10 had errors of −13 to +24% (14 values) in AlN and its alloys."], "members": [{"member": "n = 0 (Al32Sc16N48)", "r²SCAN+rVV10": 2.52, "r²SCAN": 2.41, "PBEsol": 2.69, "LDA": 2.85, "HSE06": 2.53}, {"member": "n = 1 (Al30Sc16TiMgN48)", "r²SCAN+rVV10": 2.64, "r²SCAN": 2.52, "PBEsol": 2.83, "LDA": 3.03, "HSE06": 2.64}, {"member": "n = 2 (Al28Sc16Ti2Mg2N48)", "r²SCAN+rVV10": 2.72, "r²SCAN": 2.58, "PBEsol": 2.94, "LDA": 3.17, "HSE06": 2.7}, {"member": "n = 4 (Al24Sc16Ti4Mg4N48)", "r²SCAN+rVV10": 3.3, "r²SCAN": 3.07, "PBEsol": 4.18, "HSE06": 3.22}], "agreement": {"margin": 0.015, "all methods": {"on_each_member's_sign": {"agree": 4, "disagree": 0}, "on_each_pair's_order": {"agree": 6, "disagree": 0}}, "r²SCAN against r²SCAN+rVV10": {"on_each_member's_sign": {"agree": 4, "disagree": 0}, "on_each_pair's_order": {"agree": 6, "disagree": 0}, "mean_difference": -0.15, "mean_absolute_difference_as_percent_of_the_mean_size": 5.4, "mean_absolute_difference_in_changes_between_members_as_percent_of_their_mean_size": 15.7}, "PBEsol against r²SCAN+rVV10": {"on_each_member's_sign": {"agree": 4, "disagree": 0}, "on_each_pair's_order": {"agree": 6, "disagree": 0}, "mean_difference": 0.365, "mean_absolute_difference_as_percent_of_the_mean_size": 13.1, "mean_absolute_difference_in_changes_between_members_as_percent_of_their_mean_size": 89.3}, "HSE06 against r²SCAN+rVV10": {"on_each_member's_sign": {"agree": 4, "disagree": 0}, "on_each_pair's_order": {"agree": 6, "disagree": 0}, "mean_difference": -0.0225, "mean_absolute_difference_as_percent_of_the_mean_size": 1.0, "mean_absolute_difference_in_changes_between_members_as_percent_of_their_mean_size": 12.0}, "LDA against r²SCAN+rVV10": {"on_each_member's_sign": {"agree": 3, "disagree": 0}, "on_each_pair's_order": {"agree": 3, "disagree": 0}, "mean_difference": 0.39, "mean_absolute_difference_as_percent_of_the_mean_size": 14.8, "mean_absolute_difference_in_changes_between_members_as_percent_of_their_mean_size": 60.0}}}, {"quantity": "the wurtzite phase's d33 with its plane clamped, in pm/V", "methods_and_checks": ["DFT, for one domain at 0 K, from structures that the learned potential PET-MAD proposed. Each functional has its own relaxations. Against measurements, the constants d of stress-free cells in r²SCAN+rVV10 had errors of −22 to +28% (9 values) in AlN and its alloys."], "members": [{"member": "n = 0 (Al32Sc16N48)", "r²SCAN+rVV10": 12.06, "r²SCAN": 11.32, "PBEsol": 14.52, "LDA": 15.29, "HSE06": 12.17}, {"member": "n = 1 (Al30Sc16TiMgN48)", "r²SCAN+rVV10": 13.39, "r²SCAN": 12.48, "PBEsol": 16.4, "LDA": 17.47, "HSE06": 13.44}, {"member": "n = 2 (Al28Sc16Ti2Mg2N48)", "r²SCAN+rVV10": 14.5, "r²SCAN": 13.39, "PBEsol": 18.27, "LDA": 19.87, "HSE06": 14.38}, {"member": "n = 4 (Al24Sc16Ti4Mg4N48)", "note": "Its own record lists a doubt. The wurtzite phase's softest strain has a modulus of 51 GPa in r²SCAN+rVV10, 61 GPa in r²SCAN, 9 GPa in PBEsol and 54 GPa in HSE06, so the constants d that involve it are uncertain.", "r²SCAN+rVV10": 22.84, "r²SCAN": 19.96, "PBEsol": 42.89, "HSE06": 21.79}], "agreement": {"margin": 0.05, "all methods": {"on_each_member's_sign": {"agree": 4, "disagree": 0}, "on_each_pair's_order": {"agree": 6, "disagree": 0}}, "r²SCAN against r²SCAN+rVV10": {"on_each_member's_sign": {"agree": 4, "disagree": 0}, "on_each_pair's_order": {"agree": 6, "disagree": 0}, "mean_difference": -1.41, "mean_absolute_difference_as_percent_of_the_mean_size": 9.0, "mean_absolute_difference_in_changes_between_members_as_percent_of_their_mean_size": 19.8}, "PBEsol against r²SCAN+rVV10": {"on_each_member's_sign": {"agree": 4, "disagree": 0}, "on_each_pair's_order": {"agree": 6, "disagree": 0}, "mean_difference": 7.32, "mean_absolute_difference_as_percent_of_the_mean_size": 46.6, "mean_absolute_difference_in_changes_between_members_as_percent_of_their_mean_size": 160.0}, "HSE06 against r²SCAN+rVV10": {"on_each_member's_sign": {"agree": 4, "disagree": 0}, "on_each_pair's_order": {"agree": 6, "disagree": 0}, "mean_difference": -0.253, "mean_absolute_difference_as_percent_of_the_mean_size": 2.1, "mean_absolute_difference_in_changes_between_members_as_percent_of_their_mean_size": 10.9}, "LDA against r²SCAN+rVV10": {"on_each_member's_sign": {"agree": 3, "disagree": 0}, "on_each_pair's_order": {"agree": 3, "disagree": 0}, "mean_difference": 4.23, "mean_absolute_difference_as_percent_of_the_mean_size": 31.7, "mean_absolute_difference_in_changes_between_members_as_percent_of_their_mean_size": 87.7}}}, {"quantity": "the wurtzite phase's thickness coupling kt², in %", "methods_and_checks": ["DFT, for one domain at 0 K, from structures that the learned potential PET-MAD proposed. Each functional has its own relaxations. Against measurements, the coupling of stress-free cells in r²SCAN+rVV10 had errors of −4 to +94% (7 values) in AlN and its alloys."], "members": [{"member": "n = 0 (Al32Sc16N48)", "r²SCAN+rVV10": 21.0, "r²SCAN": 19.3, "PBEsol": 24.0, "LDA": 26.4, "HSE06": 21.4}, {"member": "n = 1 (Al30Sc16TiMgN48)", "r²SCAN+rVV10": 22.9, "r²SCAN": 21.0, "PBEsol": 26.6, "LDA": 29.3, "HSE06": 23.2}, {"member": "n = 2 (Al28Sc16Ti2Mg2N48)", "r²SCAN+rVV10": 24.3, "r²SCAN": 22.1, "PBEsol": 28.8, "LDA": 32.2, "HSE06": 24.4}, {"member": "n = 4 (Al24Sc16Ti4Mg4N48)", "r²SCAN+rVV10": 35.1, "r²SCAN": 31.1, "PBEsol": 51.0, "HSE06": 34.1}], "agreement": {"margin": 0.15, "all methods": {"on_each_member's_sign": {"agree": 4, "disagree": 0}, "on_each_pair's_order": {"agree": 6, "disagree": 0}}, "r²SCAN against r²SCAN+rVV10": {"on_each_member's_sign": {"agree": 4, "disagree": 0}, "on_each_pair's_order": {"agree": 6, "disagree": 0}, "mean_difference": -2.45, "mean_absolute_difference_as_percent_of_the_mean_size": 9.5, "mean_absolute_difference_in_changes_between_members_as_percent_of_their_mean_size": 16.5}, "PBEsol against r²SCAN+rVV10": {"on_each_member's_sign": {"agree": 4, "disagree": 0}, "on_each_pair's_order": {"agree": 6, "disagree": 0}, "mean_difference": 6.78, "mean_absolute_difference_as_percent_of_the_mean_size": 26.2, "mean_absolute_difference_in_changes_between_members_as_percent_of_their_mean_size": 90.4}, "HSE06 against r²SCAN+rVV10": {"on_each_member's_sign": {"agree": 4, "disagree": 0}, "on_each_pair's_order": {"agree": 6, "disagree": 0}, "mean_difference": -0.05, "mean_absolute_difference_as_percent_of_the_mean_size": 1.7, "mean_absolute_difference_in_changes_between_members_as_percent_of_their_mean_size": 10.1}, "LDA against r²SCAN+rVV10": {"on_each_member's_sign": {"agree": 3, "disagree": 0}, "on_each_pair's_order": {"agree": 3, "disagree": 0}, "mean_difference": 6.57, "mean_absolute_difference_as_percent_of_the_mean_size": 28.9, "mean_absolute_difference_in_changes_between_members_as_percent_of_their_mean_size": 75.8}}}, {"quantity": "the wurtzite phase's C33, in GPa", "methods_and_checks": ["DFT, for one domain at 0 K, from structures that the learned potential PET-MAD proposed. Each functional has its own relaxations. Against measurements, the stiffness of stress-free cells in r²SCAN+rVV10 had errors of −16 to +14% (19 values) in AlN and its alloys."], "members": [{"member": "n = 0 (Al32Sc16N48)", "r²SCAN+rVV10": 209.0, "r²SCAN": 213.0, "PBEsol": 185.0, "LDA": 187.0, "HSE06": 208.0}, {"member": "n = 1 (Al30Sc16TiMgN48)", "r²SCAN+rVV10": 197.0, "r²SCAN": 202.0, "PBEsol": 173.0, "LDA": 174.0, "HSE06": 196.0}, {"member": "n = 2 (Al28Sc16Ti2Mg2N48)", "r²SCAN+rVV10": 187.0, "r²SCAN": 193.0, "PBEsol": 161.0, "LDA": 160.0, "HSE06": 188.0}, {"member": "n = 4 (Al24Sc16Ti4Mg4N48)", "r²SCAN+rVV10": 145.0, "r²SCAN": 154.0, "PBEsol": 98.0, "HSE06": 148.0}], "agreement": {"margin": 1.5, "all methods": {"on_each_member's_sign": {"agree": 4, "disagree": 0}, "on_each_pair's_order": {"agree": 6, "disagree": 0}}, "r²SCAN against r²SCAN+rVV10": {"on_each_member's_sign": {"agree": 4, "disagree": 0}, "on_each_pair's_order": {"agree": 6, "disagree": 0}, "mean_difference": 6.0, "mean_absolute_difference_as_percent_of_the_mean_size": 3.3, "mean_absolute_difference_in_changes_between_members_as_percent_of_their_mean_size": 7.9}, "PBEsol against r²SCAN+rVV10": {"on_each_member's_sign": {"agree": 4, "disagree": 0}, "on_each_pair's_order": {"agree": 6, "disagree": 0}, "mean_difference": -30.2, "mean_absolute_difference_as_percent_of_the_mean_size": 16.4, "mean_absolute_difference_in_changes_between_members_as_percent_of_their_mean_size": 35.1}, "HSE06 against r²SCAN+rVV10": {"on_each_member's_sign": {"agree": 4, "disagree": 0}, "on_each_pair's_order": {"agree": 6, "disagree": 0}, "mean_difference": 0.5, "mean_absolute_difference_as_percent_of_the_mean_size": 0.8, "mean_absolute_difference_in_changes_between_members_as_percent_of_their_mean_size": 6.9}, "LDA against r²SCAN+rVV10": {"on_each_member's_sign": {"agree": 3, "disagree": 0}, "on_each_pair's_order": {"agree": 3, "disagree": 0}, "mean_difference": -24.0, "mean_absolute_difference_as_percent_of_the_mean_size": 12.1, "mean_absolute_difference_in_changes_between_members_as_percent_of_their_mean_size": 22.7}}}]}